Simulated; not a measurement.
{"material": "amorphous Hf₀.₆Y₀.₄O₁.₈ on GaN", "family": "amorphous insulators on GaN and silicon carbide", "design": {"channel": "GaN", "host": "Hf", "guest": "Y", "share": 0.4, "nitrogen": 0}, "what": "one periodic stack of amorphous Hf₀.₆Y₀.₄O₁.₈ and GaN(0001), with two interfaces", "formula": "Ga120Hf21Y14H18N120O72", "method": "Quenched from the melt with the learned potential PET-MAD, and partly relaxed in r²SCAN with the channel's inner planes held. The barriers use this stack's line-up, HSE06 edges for the channel, and dielectric-dependent PBE0 edges for the vibrating glass. The channel is two mirrored halves, whose backs are capped with hydrogen and face each other across a gap.", "check_against_measurements": {"summary": "Barriers for holes were compared with 18 photoemission values from three groups, mostly of simple oxides on GaN. A change of insulator within one group's values was 0.63 eV off, against 1.03 eV for predicting no change, but among the metal oxides alone it was hardly better than predicting no change. Barriers for electrons failed the same check (1.6 eV off, no better than no change), and oxynitrides, the interface's own dipole and the other properties are unchecked.", "properties": {"barrier for holes": {"bar": "missed, with an error in a change of 0.63 eV, where 0.5 was allowed and predicting no change gives 1.03", "least_change_taken_as_resolved": "0.65 eV"}}, "failed": {"barrier for electrons": "an error in a change of 1.63 eV, against a bar of 0.50 and 1.60 for predicting no change"}}, "known_limit": "Against 12 measured cases on GaN and SiC, ten of this method's conduction edges were within about 0.8 eV, as often high as low. MgO's was about 3 eV too low, and that of an oxide of Al and Ti 1.5 eV too high. So a change in the barrier for electrons between insulators was no better than predicting none.", "caveats": ["By our own rule, a cell is partly crystallised if its cations' strongest Bragg peak is over half a perfect crystal's. Glassy ones have 0.15 to 0.4 of it, and some lie between.", "The hybrid's gaps of these glasses can miss those of real films by about 2 eV either way. Silica's is 9.9 eV against a measured 8.9 (Afanas'ev and Stesmans, 2000), and MgO's barriers on GaN are 2.3 eV for holes and 0.1 for electrons, against a measured 1.2 and 2.8 (Supardan and colleagues, 2019)."], "against_photoemission": "This very pair wasn't compared. In the check's HfO₂ on GaN, the barrier for holes is 0.31 eV above the median of 2 series of measurements (whose values span 1.3 eV). This design may miss by another amount.", "quench_ps": 13.8, "partly_crystallised": false, "strongest_bragg_peak_of_the_cations": 0.37, "barriers_ev": {"electrons": 1.656, "holes": 1.414}, "r2scan_gap_at_one_k_point_ev": 2.41, "largest_force_left_ev_angstrom": 0.098, "structure_from_learned_potential": {"lattice_angstrom": [[9.567, 5.524, 0.0], [-9.567, 5.524, 0.0], [0.0, 0.0, 44.917]], "sites_fractional": [["Ga", 0.9963, 0.5072, 0.6247], ["Ga", 0.1651, 0.8346, 0.625], ["Ga", 0.0063, 0.0071, 0.6247], ["Ga", 0.1679, 0.3399, 0.6214], ["Ga", 0.3261, 0.6651, 0.6252], ["Ga", 0.3372, 0.1662, 0.6229], ["Ga", 0.4982, 0.5079, 0.6251], ["Ga", 0.6738, 0.8411, 0.6236], ["Ga", 0.5009, 0.9972, 0.6246], ["Ga", 0.6614, 0.3378, 0.6261], ["Ga", 0.8301, 0.6691, 0.6251], ["Ga", 0.8333, 0.1763, 0.6242], ["N", 0.1643, 0.6701, 0.61], ["N", 0.3338, 0.998, 0.6099], ["N", 0.1709, 0.1707, 0.6099], ["N", 0.3346, 0.5061, 0.609], ["N", 0.5002, 0.8307, 0.6108], ["N", 0.4968, 0.3387, 0.6103], ["N", 0.6681, 0.6721, 0.6101], ["N", 0.8394, 0.0097, 0.6104], ["N", 0.663, 0.1703, 0.6114], ["N", 0.8289, 0.5019, 0.6104], ["N", 0.9986, 0.8366, 0.6113], ["N", 0.999, 0.3411, 0.61], ["Ga", 0.1665, 0.667, 0.5669], ["Ga", 0.3331, 0.9991, 0.5667], ["Ga", 0.1673, 0.1669, 0.5665], ["Ga", 0.3346, 0.5015, 0.5663], ["Ga", 0.4996, 0.8323, 0.5671], ["Ga", 0.5, 0.3346, 0.567], ["Ga", 0.667, 0.6671, 0.5668], ["Ga", 0.8345, 0.0014, 0.5669], ["Ga", 0.6657, 0.1673, 0.5673], ["Ga", 0.8327, 0.5001, 0.5671], ["Ga", 0.9997, 0.8335, 0.5673], ["Ga", 0.9994, 0.3346, 0.5666], ["N", 0.0, 0.5, 0.5526], ["N", 0.1667, 0.8333, 0.5526], ["N", 0.0, 0.0, 0.5526], ["N", 0.1667, 0.3333, 0.5526], ["N", 0.3333, 0.6667, 0.5526], ["N", 0.3333, 0.1667, 0.5526], ["N", 0.5, 0.5, 0.5526], ["N", 0.6667, 0.8333, 0.5526], ["N", 0.5, 0.0, 0.5526], ["N", 0.6667, 0.3333, 0.5526], ["N", 0.8333, 0.6667, 0.5526], ["N", 0.8333, 0.1667, 0.5526], ["Ga", 0.0, 0.5, 0.509], ["Ga", 0.1667, 0.8333, 0.509], ["Ga", 0.0, 0.0, 0.509], ["Ga", 0.1667, 0.3333, 0.509], ["Ga", 0.3333, 0.6667, 0.509], ["Ga", 0.3333, 0.1667, 0.509], ["Ga", 0.5, 0.5, 0.509], ["Ga", 0.6667, 0.8333, 0.509], ["Ga", 0.5, 0.0, 0.509], ["Ga", 0.6667, 0.3333, 0.509], ["Ga", 0.8333, 0.6667, 0.509], ["Ga", 0.8333, 0.1667, 0.509], ["N", 0.1667, 0.6667, 0.4948], ["N", 0.3333, 1.0, 0.4948], ["N", 0.1667, 0.1667, 0.4948], ["N", 0.3333, 0.5, 0.4948], ["N", 0.5, 0.8333, 0.4948], ["N", 0.5, 0.3333, 0.4948], ["N", 0.6667, 0.6667, 0.4948], ["N", 0.8333, 1.0, 0.4948], ["N", 0.6667, 0.1667, 0.4948], ["N", 0.8333, 0.5, 0.4948], ["N", 0.0, 0.8333, 0.4948], ["N", 1.0, 0.3333, 0.4948], ["Ga", 0.1667, 0.6667, 0.4512], ["Ga", 0.3333, 1.0, 0.4512], ["Ga", 0.1667, 0.1667, 0.4512], ["Ga", 0.3333, 0.5, 0.4512], ["Ga", 0.5, 0.8333, 0.4512], ["Ga", 0.5, 0.3333, 0.4512], ["Ga", 0.6667, 0.6667, 0.4512], ["Ga", 0.8333, 1.0, 0.4512], ["Ga", 0.6667, 0.1667, 0.4512], ["Ga", 0.8333, 0.5, 0.4512], ["Ga", 0.0, 0.8333, 0.4512], ["Ga", 1.0, 0.3333, 0.4512], ["N", 0.0, 0.5, 0.4369], ["N", 0.1667, 0.8333, 0.4369], ["N", 0.0, 0.0, 0.4369], ["N", 0.1667, 0.3333, 0.4369], ["N", 0.3333, 0.6667, 0.4369], ["N", 0.3333, 0.1667, 0.4369], ["N", 0.5, 0.5, 0.4369], ["N", 0.6667, 0.8333, 0.4369], ["N", 0.5, 0.0, 0.4369], ["N", 0.6667, 0.3333, 0.4369], ["N", 0.8333, 0.6667, 0.4369], ["N", 0.8333, 0.1667, 0.4369], ["Ga", 0.0, 0.5, 0.3934], ["Ga", 0.1667, 0.8333, 0.3934], ["Ga", 0.0, 0.0, 0.3934], ["Ga", 0.1667, 0.3333, 0.3934], ["Ga", 0.3333, 0.6667, 0.3934], ["Ga", 0.3333, 0.1667, 0.3934], ["Ga", 0.5, 0.5, 0.3934], ["Ga", 0.6667, 0.8333, 0.3934], ["Ga", 0.5, 0.0, 0.3934], ["Ga", 0.6667, 0.3333, 0.3934], ["Ga", 0.8333, 0.6667, 0.3934], ["Ga", 0.8333, 0.1667, 0.3934], ["N", 0.1667, 0.6667, 0.3791], ["N", 0.3333, 1.0, 0.3791], ["N", 0.1667, 0.1667, 0.3791], ["N", 0.3333, 0.5, 0.3791], ["N", 0.5, 0.8333, 0.3791], ["N", 0.5, 0.3333, 0.3791], ["N", 0.6667, 0.6667, 0.3791], ["N", 0.8333, 1.0, 0.3791], ["N", 0.6667, 0.1667, 0.3791], ["N", 0.8333, 0.5, 0.3791], ["N", 0.0, 0.8333, 0.3791], ["N", 1.0, 0.3333, 0.3791], ["H", 0.3333, 1.0, 0.3564], ["H", 0.1667, 0.1667, 0.3564], ["H", 0.3333, 0.5, 0.3564], ["H", 0.5, 0.8333, 0.3564], ["H", 0.6667, 0.6667, 0.3564], ["H", 0.6667, 0.1667, 0.3564], ["H", 0.8333, 0.5, 0.3564], ["H", 0.0, 0.8333, 0.3564], ["H", 1.0, 0.3333, 0.3564], ["Ga", 0.0009, 0.5, 0.0021], ["Ga", 0.1683, 0.8298, 0.9988], ["Ga", 0.0044, 0.9989, 0.9991], ["Ga", 0.169, 0.3297, 0.0006], ["Ga", 0.3384, 0.667, 0.0022], ["Ga", 0.3349, 0.1623, 0.9991], ["Ga", 0.5018, 0.4991, 0.0078], ["Ga", 0.6752, 0.8368, 0.9985], ["Ga", 0.502, 0.9994, 0.9966], ["Ga", 0.6686, 0.3292, 0.0006], ["Ga", 0.8331, 0.6616, 0.0009], ["Ga", 0.8391, 0.1651, 0.9979], ["N", 0.1686, 0.6644, 0.0152], ["N", 0.3366, 0.9978, 0.0134], ["N", 0.1716, 0.1649, 0.0144], ["N", 0.334, 0.4966, 0.0154], ["N", 0.5081, 0.8379, 0.0136], ["N", 0.5015, 0.3308, 0.0143], ["N", 0.6682, 0.6671, 0.0146], ["N", 0.8405, 0.0023, 0.0143], ["N", 0.6696, 0.1628, 0.013], ["N", 0.8315, 0.4958, 0.0154], ["N", 0.0008, 0.8291, 0.0138], ["N", 0.0028, 0.3322, 0.0143], ["Ga", 0.1666, 0.667, 0.0581], ["Ga", 0.3342, 0.9992, 0.057], ["Ga", 0.1671, 0.1659, 0.0575], ["Ga", 0.3317, 0.4994, 0.059], ["Ga", 0.5023, 0.8355, 0.0571], ["Ga", 0.4999, 0.3309, 0.0585], ["Ga", 0.6689, 0.6693, 0.0586], ["Ga", 0.8349, 0.0014, 0.0573], ["Ga", 0.6672, 0.165, 0.0568], ["Ga", 0.833, 0.4994, 0.0583], ["Ga", 0.0011, 0.8336, 0.0573], ["Ga", 0.9997, 0.3325, 0.0576], ["N", 0.0, 0.5, 0.0721], ["N", 0.1667, 0.8333, 0.0721], ["N", 0.0, 0.0, 0.0721], ["N", 0.1667, 0.3333, 0.0721], ["N", 0.3333, 0.6667, 0.0721], ["N", 0.3333, 0.1667, 0.0721], ["N", 0.5, 0.5, 0.0721], ["N", 0.6667, 0.8333, 0.0721], ["N", 0.5, 0.0, 0.0721], ["N", 0.6667, 0.3333, 0.0721], ["N", 0.8333, 0.6667, 0.0721], ["N", 0.8333, 0.1667, 0.0721], ["Ga", 0.0, 0.5, 0.1156], ["Ga", 0.1667, 0.8333, 0.1156], ["Ga", 0.0, 0.0, 0.1156], ["Ga", 0.1667, 0.3333, 0.1156], ["Ga", 0.3333, 0.6667, 0.1156], ["Ga", 0.3333, 0.1667, 0.1156], ["Ga", 0.5, 0.5, 0.1156], ["Ga", 0.6667, 0.8333, 0.1156], ["Ga", 0.5, 0.0, 0.1156], ["Ga", 0.6667, 0.3333, 0.1156], ["Ga", 0.8333, 0.6667, 0.1156], ["Ga", 0.8333, 0.1667, 0.1156], ["N", 0.1667, 0.6667, 0.1299], ["N", 0.3333, 1.0, 0.1299], ["N", 0.1667, 0.1667, 0.1299], ["N", 0.3333, 0.5, 0.1299], ["N", 0.5, 0.8333, 0.1299], ["N", 0.5, 0.3333, 0.1299], ["N", 0.6667, 0.6667, 0.1299], ["N", 0.8333, 1.0, 0.1299], ["N", 0.6667, 0.1667, 0.1299], ["N", 0.8333, 0.5, 0.1299], ["N", 0.0, 0.8333, 0.1299], ["N", 1.0, 0.3333, 0.1299], ["Ga", 0.1667, 0.6667, 0.1735], ["Ga", 0.3333, 1.0, 0.1735], ["Ga", 0.1667, 0.1667, 0.1735], ["Ga", 0.3333, 0.5, 0.1735], ["Ga", 0.5, 0.8333, 0.1735], ["Ga", 0.5, 0.3333, 0.1735], ["Ga", 0.6667, 0.6667, 0.1735], ["Ga", 0.8333, 1.0, 0.1735], ["Ga", 0.6667, 0.1667, 0.1735], ["Ga", 0.8333, 0.5, 0.1735], ["Ga", 0.0, 0.8333, 0.1735], ["Ga", 1.0, 0.3333, 0.1735], ["N", 0.0, 0.5, 0.1877], ["N", 0.1667, 0.8333, 0.1877], ["N", 0.0, 0.0, 0.1877], ["N", 0.1667, 0.3333, 0.1877], ["N", 0.3333, 0.6667, 0.1877], ["N", 0.3333, 0.1667, 0.1877], ["N", 0.5, 0.5, 0.1877], ["N", 0.6667, 0.8333, 0.1877], ["N", 0.5, 0.0, 0.1877], ["N", 0.6667, 0.3333, 0.1877], ["N", 0.8333, 0.6667, 0.1877], ["N", 0.8333, 0.1667, 0.1877], ["Ga", 0.0, 0.5, 0.2313], ["Ga", 0.1667, 0.8333, 0.2313], ["Ga", 0.0, 0.0, 0.2313], ["Ga", 0.1667, 0.3333, 0.2313], ["Ga", 0.3333, 0.6667, 0.2313], ["Ga", 0.3333, 0.1667, 0.2313], ["Ga", 0.5, 0.5, 0.2313], ["Ga", 0.6667, 0.8333, 0.2313], ["Ga", 0.5, 0.0, 0.2313], ["Ga", 0.6667, 0.3333, 0.2313], ["Ga", 0.8333, 0.6667, 0.2313], ["Ga", 0.8333, 0.1667, 0.2313], ["N", 0.1667, 0.6667, 0.2455], ["N", 0.3333, 1.0, 0.2455], ["N", 0.1667, 0.1667, 0.2455], ["N", 0.3333, 0.5, 0.2455], ["N", 0.5, 0.8333, 0.2455], ["N", 0.5, 0.3333, 0.2455], ["N", 0.6667, 0.6667, 0.2455], ["N", 0.8333, 1.0, 0.2455], ["N", 0.6667, 0.1667, 0.2455], ["N", 0.8333, 0.5, 0.2455], ["N", 0.0, 0.8333, 0.2455], ["N", 1.0, 0.3333, 0.2455], ["H", 0.3333, 1.0, 0.2682], ["H", 0.1667, 0.1667, 0.2682], ["H", 0.3333, 0.5, 0.2682], ["H", 0.5, 0.8333, 0.2682], ["H", 0.6667, 0.6667, 0.2682], ["H", 0.6667, 0.1667, 0.2682], ["H", 0.8333, 0.5, 0.2682], ["H", 0.0, 0.8333, 0.2682], ["H", 1.0, 0.3333, 0.2682], ["O", 0.1636, 0.3218, 0.9596], ["Hf", 0.4958, 0.3856, 0.8772], ["O", 0.2288, 0.1356, 0.7298], ["Hf", 0.9462, 0.0504, 0.8627], ["O", 0.1098, 0.8016, 0.7777], ["O", 0.6548, 0.3205, 0.9592], ["O", 0.1577, 0.8367, 0.6668], ["Hf", 0.9889, 0.183, 0.754], ["O", 0.607, 0.277, 0.7736], ["O", 0.8122, 0.0828, 0.8873], ["Y", 0.501, 0.7433, 0.6884], ["O", 0.2444, 0.8419, 0.8942], ["O", 0.0656, 0.5967, 0.7241], ["O", 0.37, 0.2136, 0.9016], ["O", 0.4311, 0.5214, 0.8855], ["O", 0.7811, 0.9939, 0.7258], ["O", 0.1162, 0.0909, 0.8338], ["Hf", 0.0735, 0.6549, 0.8776], ["O", 0.3344, 0.1361, 0.6645], ["Hf", 0.6417, 0.5021, 0.691], ["Hf", 0.4279, 0.233, 0.752], ["Hf", 0.6513, 0.7328, 0.8642], ["O", 0.9429, 0.7973, 0.7288], ["O", 0.8033, 0.5294, 0.7165], ["O", 0.6351, 0.3606, 0.6653], ["Y", 0.1829, 0.9236, 0.8208], ["O", 0.2172, 0.396, 0.8384], ["Y", 0.1106, 0.5019, 0.8165], ["Hf", 0.7585, 0.2373, 0.7999], ["O", 0.4769, 0.1292, 0.721], ["Hf", 0.8149, 0.4836, 0.9338], ["Hf", 0.505, 0.1825, 0.9299], ["O", 0.1812, 0.3567, 0.6616], ["O", 0.467, 0.3918, 0.7222], ["O", 0.6497, 0.557, 0.8522], ["Y", 0.1784, 0.1616, 0.929], ["Hf", 0.4571, 0.5493, 0.7502], ["O", 0.6024, 0.0162, 0.7856], ["O", 0.1646, 0.5664, 0.9141], ["O", 0.9731, 0.4818, 0.9612], ["O", 0.2886, 0.6839, 0.7914], ["O", 0.4832, 0.9601, 0.6652], ["Y", 0.7667, 0.8084, 0.7556], ["O", 0.6389, 0.3787, 0.905], ["O", 0.4236, 0.3925, 0.7804], ["O", 0.925, 0.6487, 0.9057], ["Y", 0.226, 0.2258, 0.6877], ["O", 0.303, 0.6483, 0.6662], ["O", 0.9117, 0.4459, 0.7934], ["O", 0.9974, 0.5358, 0.6658], ["Y", 0.6785, 0.9722, 0.9275], ["O", 0.052, 0.7266, 0.8403], ["Hf", 0.1149, 0.9487, 0.75], ["O", 0.5074, 0.0116, 0.954], ["O", 0.2645, 0.6619, 0.8584], ["O", 0.2734, 0.103, 0.784], ["O", 0.8574, 0.1726, 0.9563], ["Y", 0.7878, 0.2566, 0.8702], ["O", 0.5484, 0.7243, 0.7778], ["O", 0.8642, 0.1899, 0.8288], ["Hf", 0.2954, 0.7546, 0.9351], ["O", 0.5512, 0.087, 0.893], ["Y", 0.1251, 0.4725, 0.6915], ["O", 0.023, 0.9995, 0.8968], ["O", 0.3605, 0.6676, 0.9627], ["O", 0.3537, 0.1686, 0.9581], ["O", 0.3827, 0.9293, 0.8293], ["Y", 0.2622, 0.7343, 0.7456], ["Y", 0.6227, 0.4405, 0.8097], ["O", 0.8239, 0.6637, 0.6669], ["O", 0.5142, 0.5491, 0.6655], ["O", 0.6118, 0.667, 0.7217], ["O", 0.8355, 0.2211, 0.7583], ["Hf", 0.478, 0.8329, 0.8057], ["O", 0.9718, 0.0015, 0.7674], ["O", 0.7401, 0.6174, 0.7782], ["O", 0.1861, 0.8138, 0.9591], ["O", 0.4599, 0.865, 0.723], ["O", 0.3123, 0.5628, 0.7274], ["O", 0.0335, 0.9973, 0.9591], ["O", 0.724, 0.8558, 0.9595], ["Hf", 0.8624, 0.0442, 0.6845], ["O", 0.1335, 0.3162, 0.7818], ["O", 0.8679, 0.3558, 0.9123], ["O", 0.1101, 0.2999, 0.9013], ["Hf", 0.2345, 0.4849, 0.8794], ["O", 0.8218, 0.8719, 0.844], ["Y", 0.6268, 0.0691, 0.738], ["Hf", 0.3506, 0.9896, 0.6883], ["Hf", 0.2481, 0.2645, 0.8118], ["O", 0.4696, 0.8135, 0.9078], ["O", 0.8138, 0.6334, 0.9604], ["Hf", 0.0164, 0.3485, 0.937], ["O", 0.4206, 0.3082, 0.8368], ["O", 0.8382, 0.1853, 0.6654], ["O", 0.7202, 0.7993, 0.9029], ["O", 0.2154, 0.8821, 0.7219], ["O", 0.0124, 0.4582, 0.8611], ["O", 0.6834, 0.3018, 0.8335], ["O", 0.0261, 0.0407, 0.6666], ["Hf", 0.4224, 0.8944, 0.8729], ["Hf", 0.9865, 0.6841, 0.6924], ["O", 0.7029, 0.8746, 0.665], ["Y", 0.904, 0.5874, 0.7601], ["Y", 0.8912, 0.8225, 0.9309], ["O", 0.0425, 0.2353, 0.7122], ["O", 0.5425, 0.8212, 0.8464]]}, "structure_after_r2scan": {"lattice_angstrom": [[9.567, 5.524, 0.0], [-9.567, 5.524, 0.0], [0.0, 0.0, 44.917]], "sites_fractional": [["Ga", 0.9958, 0.5065, 0.6249], ["Ga", 0.164, 0.8334, 0.6245], ["Ga", 0.0044, 0.0056, 0.6247], ["Ga", 0.1683, 0.3389, 0.6218], ["Ga", 0.3253, 0.6641, 0.6251], ["Ga", 0.3365, 0.1645, 0.6234], ["Ga", 0.4978, 0.5076, 0.6249], ["Ga", 0.6725, 0.8396, 0.6236], ["Ga", 0.5001, 0.9965, 0.6244], ["Ga", 0.6606, 0.3371, 0.6261], ["Ga", 0.8297, 0.6681, 0.6253], ["Ga", 0.8324, 0.1753, 0.6239], ["N", 0.1636, 0.6689, 0.6098], ["N", 0.3332, 0.9973, 0.6098], ["N", 0.1702, 0.1693, 0.6102], ["N", 0.3338, 0.5053, 0.609], ["N", 0.4994, 0.8299, 0.6107], ["N", 0.4956, 0.3376, 0.6104], ["N", 0.6682, 0.6714, 0.61], ["N", 0.8383, 0.0086, 0.6102], ["N", 0.6623, 0.1698, 0.6112], ["N", 0.8284, 0.5013, 0.6106], ["N", 0.9977, 0.8357, 0.6111], ["N", 0.9994, 0.3406, 0.6102], ["Ga", 0.1665, 0.6668, 0.5668], ["Ga", 0.3333, 0.9992, 0.5667], ["Ga", 0.1673, 0.1668, 0.5667], ["Ga", 0.3344, 0.5015, 0.5664], ["Ga", 0.4995, 0.8322, 0.5671], ["Ga", 0.4996, 0.3343, 0.5671], ["Ga", 0.6671, 0.6671, 0.5669], ["Ga", 0.8343, 0.0012, 0.5668], ["Ga", 0.6657, 0.1674, 0.5673], ["Ga", 0.8325, 0.5, 0.5672], ["Ga", 0.9994, 0.8333, 0.5673], ["Ga", 0.9997, 0.3347, 0.5668], ["N", 0.0, 0.5, 0.5526], ["N", 0.1667, 0.8333, 0.5526], ["N", 0.0, 0.0, 0.5526], ["N", 0.1667, 0.3333, 0.5526], ["N", 0.3333, 0.6667, 0.5526], ["N", 0.3333, 0.1667, 0.5526], ["N", 0.5, 0.5, 0.5526], ["N", 0.6667, 0.8333, 0.5526], ["N", 0.5, 0.0, 0.5526], ["N", 0.6667, 0.3333, 0.5526], ["N", 0.8333, 0.6667, 0.5526], ["N", 0.8333, 0.1667, 0.5526], ["Ga", 0.0, 0.5, 0.509], ["Ga", 0.1667, 0.8333, 0.509], ["Ga", 0.0, 0.0, 0.509], ["Ga", 0.1667, 0.3333, 0.509], ["Ga", 0.3333, 0.6667, 0.509], ["Ga", 0.3333, 0.1667, 0.509], ["Ga", 0.5, 0.5, 0.509], ["Ga", 0.6667, 0.8333, 0.509], ["Ga", 0.5, 0.0, 0.509], ["Ga", 0.6667, 0.3333, 0.509], ["Ga", 0.8333, 0.6667, 0.509], ["Ga", 0.8333, 0.1667, 0.509], ["N", 0.1667, 0.6667, 0.4948], ["N", 0.3333, 1.0, 0.4948], ["N", 0.1667, 0.1667, 0.4948], ["N", 0.3333, 0.5, 0.4948], ["N", 0.5, 0.8333, 0.4948], ["N", 0.5, 0.3333, 0.4948], ["N", 0.6667, 0.6667, 0.4948], ["N", 0.8333, 1.0, 0.4948], ["N", 0.6667, 0.1667, 0.4948], ["N", 0.8333, 0.5, 0.4948], ["N", 0.0, 0.8333, 0.4948], ["N", 1.0, 0.3333, 0.4948], ["Ga", 0.1667, 0.6667, 0.4512], ["Ga", 0.3333, 1.0, 0.4512], ["Ga", 0.1667, 0.1667, 0.4512], ["Ga", 0.3333, 0.5, 0.4512], ["Ga", 0.5, 0.8333, 0.4512], ["Ga", 0.5, 0.3333, 0.4512], ["Ga", 0.6667, 0.6667, 0.4512], ["Ga", 0.8333, 1.0, 0.4512], ["Ga", 0.6667, 0.1667, 0.4512], ["Ga", 0.8333, 0.5, 0.4512], ["Ga", 0.0, 0.8333, 0.4512], ["Ga", 1.0, 0.3333, 0.4512], ["N", 0.0, 0.5, 0.4369], ["N", 0.1667, 0.8333, 0.4369], ["N", 0.0, 0.0, 0.4369], ["N", 0.1667, 0.3333, 0.4369], ["N", 0.3333, 0.6667, 0.4369], ["N", 0.3333, 0.1667, 0.4369], ["N", 0.5, 0.5, 0.4369], ["N", 0.6667, 0.8333, 0.4369], ["N", 0.5, 0.0, 0.4369], ["N", 0.6667, 0.3333, 0.4369], ["N", 0.8333, 0.6667, 0.4369], ["N", 0.8333, 0.1667, 0.4369], ["Ga", 0.0, 0.5, 0.3934], ["Ga", 0.1667, 0.8333, 0.3934], ["Ga", 0.0, 0.0, 0.3934], ["Ga", 0.1667, 0.3333, 0.3934], ["Ga", 0.3333, 0.6667, 0.3934], ["Ga", 0.3333, 0.1667, 0.3934], ["Ga", 0.5, 0.5, 0.3934], ["Ga", 0.6667, 0.8333, 0.3934], ["Ga", 0.5, 0.0, 0.3934], ["Ga", 0.6667, 0.3333, 0.3934], ["Ga", 0.8333, 0.6667, 0.3934], ["Ga", 0.8333, 0.1667, 0.3934], ["N", 0.1667, 0.6667, 0.3791], ["N", 0.3333, 1.0, 0.3791], ["N", 0.1667, 0.1667, 0.3791], ["N", 0.3333, 0.5, 0.3791], ["N", 0.5, 0.8333, 0.3791], ["N", 0.5, 0.3333, 0.3791], ["N", 0.6667, 0.6667, 0.3791], ["N", 0.8333, 1.0, 0.3791], ["N", 0.6667, 0.1667, 0.3791], ["N", 0.8333, 0.5, 0.3791], ["N", 0.0, 0.8333, 0.3791], ["N", 1.0, 0.3333, 0.3791], ["H", 0.3333, 1.0, 0.3564], ["H", 0.1667, 0.1667, 0.3564], ["H", 0.3333, 0.5, 0.3564], ["H", 0.5, 0.8333, 0.3564], ["H", 0.6667, 0.6667, 0.3564], ["H", 0.6667, 0.1667, 0.3564], ["H", 0.8333, 0.5, 0.3564], ["H", 0.0, 0.8333, 0.3564], ["H", 1.0, 0.3333, 0.3564], ["Ga", 0.9987, 0.4983, 0.0018], ["Ga", 0.1673, 0.8289, 0.9989], ["Ga", 0.0022, 0.9969, 0.999], ["Ga", 0.1666, 0.3281, 0.0002], ["Ga", 0.3362, 0.6652, 0.0022], ["Ga", 0.3326, 0.1612, 0.9992], ["Ga", 0.5006, 0.4983, 0.0075], ["Ga", 0.6731, 0.8352, 0.9987], ["Ga", 0.5002, 0.999, 0.9969], ["Ga", 0.6663, 0.3279, 0.0008], ["Ga", 0.8318, 0.6605, 0.0009], ["Ga", 0.8365, 0.1632, 0.9982], ["N", 0.1668, 0.6629, 0.0151], ["N", 0.335, 0.997, 0.0136], ["N", 0.1692, 0.1635, 0.0143], ["N", 0.3323, 0.4949, 0.0153], ["N", 0.5056, 0.8362, 0.0135], ["N", 0.4995, 0.3297, 0.0144], ["N", 0.6672, 0.6661, 0.0148], ["N", 0.8387, 0.0007, 0.0144], ["N", 0.6681, 0.1621, 0.0133], ["N", 0.8301, 0.4946, 0.0154], ["N", 0.9998, 0.828, 0.0138], ["N", 0.0008, 0.3309, 0.0143], ["Ga", 0.1662, 0.6667, 0.058], ["Ga", 0.3339, 0.9991, 0.057], ["Ga", 0.1667, 0.1658, 0.0574], ["Ga", 0.3312, 0.4991, 0.0589], ["Ga", 0.5019, 0.8355, 0.057], ["Ga", 0.4996, 0.3309, 0.0585], ["Ga", 0.6685, 0.669, 0.0585], ["Ga", 0.8347, 0.0009, 0.0573], ["Ga", 0.6669, 0.1649, 0.0569], ["Ga", 0.833, 0.4994, 0.0583], ["Ga", 0.0008, 0.8334, 0.0572], ["Ga", 0.9994, 0.3324, 0.0575], ["N", 0.0, 0.5, 0.0721], ["N", 0.1667, 0.8333, 0.0721], ["N", 0.0, 0.0, 0.0721], ["N", 0.1667, 0.3333, 0.0721], ["N", 0.3333, 0.6667, 0.0721], ["N", 0.3333, 0.1667, 0.0721], ["N", 0.5, 0.5, 0.0721], ["N", 0.6667, 0.8333, 0.0721], ["N", 0.5, 0.0, 0.0721], ["N", 0.6667, 0.3333, 0.0721], ["N", 0.8333, 0.6667, 0.0721], ["N", 0.8333, 0.1667, 0.0721], ["Ga", 0.0, 0.5, 0.1156], ["Ga", 0.1667, 0.8333, 0.1156], ["Ga", 0.0, 0.0, 0.1156], ["Ga", 0.1667, 0.3333, 0.1156], ["Ga", 0.3333, 0.6667, 0.1156], ["Ga", 0.3333, 0.1667, 0.1156], ["Ga", 0.5, 0.5, 0.1156], ["Ga", 0.6667, 0.8333, 0.1156], ["Ga", 0.5, 0.0, 0.1156], ["Ga", 0.6667, 0.3333, 0.1156], ["Ga", 0.8333, 0.6667, 0.1156], ["Ga", 0.8333, 0.1667, 0.1156], ["N", 0.1667, 0.6667, 0.1299], ["N", 0.3333, 1.0, 0.1299], ["N", 0.1667, 0.1667, 0.1299], ["N", 0.3333, 0.5, 0.1299], ["N", 0.5, 0.8333, 0.1299], ["N", 0.5, 0.3333, 0.1299], ["N", 0.6667, 0.6667, 0.1299], ["N", 0.8333, 1.0, 0.1299], ["N", 0.6667, 0.1667, 0.1299], ["N", 0.8333, 0.5, 0.1299], ["N", 0.0, 0.8333, 0.1299], ["N", 1.0, 0.3333, 0.1299], ["Ga", 0.1667, 0.6667, 0.1735], ["Ga", 0.3333, 1.0, 0.1735], ["Ga", 0.1667, 0.1667, 0.1735], ["Ga", 0.3333, 0.5, 0.1735], ["Ga", 0.5, 0.8333, 0.1735], ["Ga", 0.5, 0.3333, 0.1735], ["Ga", 0.6667, 0.6667, 0.1735], ["Ga", 0.8333, 1.0, 0.1735], ["Ga", 0.6667, 0.1667, 0.1735], ["Ga", 0.8333, 0.5, 0.1735], ["Ga", 0.0, 0.8333, 0.1735], ["Ga", 1.0, 0.3333, 0.1735], ["N", 0.0, 0.5, 0.1877], ["N", 0.1667, 0.8333, 0.1877], ["N", 0.0, 0.0, 0.1877], ["N", 0.1667, 0.3333, 0.1877], ["N", 0.3333, 0.6667, 0.1877], ["N", 0.3333, 0.1667, 0.1877], ["N", 0.5, 0.5, 0.1877], ["N", 0.6667, 0.8333, 0.1877], ["N", 0.5, 0.0, 0.1877], ["N", 0.6667, 0.3333, 0.1877], ["N", 0.8333, 0.6667, 0.1877], ["N", 0.8333, 0.1667, 0.1877], ["Ga", 0.0, 0.5, 0.2313], ["Ga", 0.1667, 0.8333, 0.2313], ["Ga", 0.0, 0.0, 0.2313], ["Ga", 0.1667, 0.3333, 0.2313], ["Ga", 0.3333, 0.6667, 0.2313], ["Ga", 0.3333, 0.1667, 0.2313], ["Ga", 0.5, 0.5, 0.2313], ["Ga", 0.6667, 0.8333, 0.2313], ["Ga", 0.5, 0.0, 0.2313], ["Ga", 0.6667, 0.3333, 0.2313], ["Ga", 0.8333, 0.6667, 0.2313], ["Ga", 0.8333, 0.1667, 0.2313], ["N", 0.1667, 0.6667, 0.2455], ["N", 0.3333, 1.0, 0.2455], ["N", 0.1667, 0.1667, 0.2455], ["N", 0.3333, 0.5, 0.2455], ["N", 0.5, 0.8333, 0.2455], ["N", 0.5, 0.3333, 0.2455], ["N", 0.6667, 0.6667, 0.2455], ["N", 0.8333, 1.0, 0.2455], ["N", 0.6667, 0.1667, 0.2455], ["N", 0.8333, 0.5, 0.2455], ["N", 0.0, 0.8333, 0.2455], ["N", 1.0, 0.3333, 0.2455], ["H", 0.3333, 1.0, 0.2682], ["H", 0.1667, 0.1667, 0.2682], ["H", 0.3333, 0.5, 0.2682], ["H", 0.5, 0.8333, 0.2682], ["H", 0.6667, 0.6667, 0.2682], ["H", 0.6667, 0.1667, 0.2682], ["H", 0.8333, 0.5, 0.2682], ["H", 0.0, 0.8333, 0.2682], ["H", 1.0, 0.3333, 0.2682], ["O", 0.1547, 0.3163, 0.9595], ["Hf", 0.4835, 0.3767, 0.877], ["O", 0.2135, 0.1288, 0.7306], ["Hf", 0.9321, 0.0423, 0.8625], ["O", 0.0972, 0.7921, 0.7778], ["O", 0.6468, 0.3183, 0.9597], ["O", 0.1543, 0.8315, 0.666], ["Hf", 0.9776, 0.1707, 0.753], ["O", 0.596, 0.2676, 0.7731], ["O", 0.801, 0.0754, 0.8881], ["Y", 0.4973, 0.7409, 0.6885], ["O", 0.2322, 0.8338, 0.8944], ["O", 0.0577, 0.5886, 0.7243], ["O", 0.3596, 0.2045, 0.9014], ["O", 0.4147, 0.5087, 0.885], ["O", 0.7709, 0.9885, 0.7256], ["O", 0.1031, 0.085, 0.8337], ["Hf", 0.0621, 0.6468, 0.8789], ["O", 0.3294, 0.1287, 0.6649], ["Hf", 0.6372, 0.4997, 0.6908], ["Hf", 0.415, 0.2253, 0.7526], ["Hf", 0.6377, 0.7225, 0.8644], ["O", 0.9306, 0.788, 0.729], ["O", 0.7973, 0.5227, 0.7158], ["O", 0.6315, 0.3578, 0.6653], ["Y", 0.1719, 0.9167, 0.8206], ["O", 0.2014, 0.3953, 0.8363], ["Y", 0.0988, 0.5231, 0.8183], ["Hf", 0.7495, 0.2293, 0.8004], ["O", 0.4608, 0.1199, 0.7217], ["Hf", 0.8048, 0.4776, 0.934], ["Hf", 0.4969, 0.1784, 0.9301], ["O", 0.1825, 0.354, 0.662], ["O", 0.4581, 0.3846, 0.7218], ["O", 0.6378, 0.5475, 0.8524], ["Y", 0.1685, 0.1544, 0.9285], ["Hf", 0.4486, 0.5409, 0.7497], ["O", 0.5916, 0.0097, 0.7852], ["O", 0.1509, 0.5578, 0.9139], ["O", 0.9664, 0.4775, 0.9611], ["O", 0.2804, 0.6854, 0.7915], ["O", 0.481, 0.9587, 0.6648], ["Y", 0.7551, 0.8001, 0.7557], ["O", 0.628, 0.3731, 0.9054], ["O", 0.4135, 0.3852, 0.7804], ["O", 0.9113, 0.6423, 0.9053], ["Y", 0.2214, 0.2189, 0.6881], ["O", 0.2999, 0.6457, 0.666], ["O", 0.897, 0.4401, 0.7942], ["O", 0.9959, 0.5336, 0.6659], ["Y", 0.6671, 0.9657, 0.9276], ["O", 0.0538, 0.7075, 0.8386], ["Hf", 0.103, 0.9395, 0.7502], ["O", 0.5052, 0.0121, 0.9546], ["O", 0.2561, 0.6561, 0.8595], ["O", 0.2628, 0.0908, 0.7842], ["O", 0.8493, 0.167, 0.9568], ["Y", 0.7727, 0.2464, 0.871], ["O", 0.5353, 0.7166, 0.7772], ["O", 0.8452, 0.1729, 0.8298], ["Hf", 0.284, 0.744, 0.9349], ["O", 0.5403, 0.0793, 0.8933], ["Y", 0.1208, 0.467, 0.6914], ["O", 0.0112, 0.9923, 0.8965], ["O", 0.3489, 0.658, 0.9626], ["O", 0.3467, 0.1668, 0.9583], ["O", 0.3724, 0.9235, 0.8296], ["Y", 0.254, 0.728, 0.7453], ["Y", 0.611, 0.4307, 0.8097], ["O", 0.8225, 0.6626, 0.667], ["O", 0.513, 0.5499, 0.665], ["O", 0.6039, 0.6604, 0.7214], ["O", 0.8286, 0.2148, 0.7589], ["Hf", 0.47, 0.8285, 0.8057], ["O", 0.9585, 0.9894, 0.7676], ["O", 0.7255, 0.6067, 0.7776], ["O", 0.1821, 0.8108, 0.9592], ["O", 0.4468, 0.8664, 0.7212], ["O", 0.3066, 0.5604, 0.7271], ["O", 0.0251, 0.9916, 0.959], ["O", 0.7158, 0.8506, 0.9595], ["Hf", 0.8577, 0.0422, 0.6845], ["O", 0.1262, 0.3, 0.7793], ["O", 0.8542, 0.3467, 0.9129], ["O", 0.0972, 0.2901, 0.9011], ["Hf", 0.2187, 0.4727, 0.8783], ["O", 0.8092, 0.8617, 0.8444], ["Y", 0.6186, 0.069, 0.7381], ["Hf", 0.344, 0.9788, 0.6885], ["Hf", 0.2335, 0.2599, 0.8117], ["O", 0.4583, 0.8079, 0.9083], ["O", 0.8089, 0.6301, 0.9606], ["Hf", 0.0058, 0.341, 0.9368], ["O", 0.4067, 0.3013, 0.8367], ["O", 0.8349, 0.1826, 0.665], ["O", 0.7062, 0.7896, 0.9029], ["O", 0.1966, 0.8686, 0.7209], ["O", 0.0009, 0.4504, 0.8625], ["O", 0.6702, 0.2912, 0.8336], ["O", 0.0198, 0.0362, 0.6664], ["Hf", 0.4099, 0.8857, 0.8729], ["Hf", 0.9848, 0.6823, 0.6929], ["O", 0.6984, 0.8718, 0.6648], ["Y", 0.8908, 0.5775, 0.7596], ["Y", 0.8796, 0.817, 0.9307], ["O", 0.0317, 0.2264, 0.7111], ["O", 0.5313, 0.813, 0.8464]]}, "definitions": "The barrier for holes is the channel's valence edge less the insulator's, and that for electrons is the insulator's conduction edge less the channel's. By our own rule, the glass's valence edge passes over one filled level for every 20 anions, which in oxides usually puts it 0.2 to 0.7 eV under the highest, and with nitrogen can put it further. Its conduction edge passes over up to as many empty levels that are spread over fewer than ten atoms.", "run_times": ["r²SCAN and HSE06 on the channel's crystal (4 atoms): 11 s on 16 vCPUs (Intel Xeon).", "melt, quench and vibrations of the glass with PET-MAD, 6 runs (98 atoms): 840 to 2,574 s each on 4 vCPUs (AMD EPYC, Intel Xeon).", "r²SCAN relaxation of the glass in the DFT code, 6 runs (98 atoms): 110 to 1,325 s each on 16 vCPUs (AMD EPYC, Intel Xeon).", "levels of the glass in the DFT code, once with HSE06 and twice with dielectric-dependent PBE0, 6 runs (98 atoms): 412 to 1,794 s each on 16 vCPUs (AMD EPYC, Intel Xeon).", "melt and quench of the insulator on the channel with PET-MAD, 10 runs (275 atoms): 1,444 to 4,737 s each on 16 vCPUs (AMD EPYC).", "r²SCAN relaxation of the stack in the DFT code, 10 runs (365 atoms): 438 to 1,143 s each on 16 vCPUs (AMD EPYC, Intel Xeon)."]}